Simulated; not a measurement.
{"formula": "Mg2TeSe", "space_group": "Cm", "property": "Seebeck coefficient against doping and temperature", "of": {"carriers": "holes"}, "method": {"name": "Boltzmann equation at a constant relaxation time, on r²SCAN's bands with spin–orbit coupling and without rVV10", "program": "The DFT code and BoltzTraP2 26.3.1", "known_error": "In our only tests with gaps over 1 eV in r²SCAN, on three oxides and TiCoSb, whose gaps reach 2.2 eV, it fell short of all 14 measured coefficients, typically by a third."}, "notes": ["BoltzTraP2 interpolated the bands from 320 k-points that symmetry leaves distinct, and misses further points near the edges by about 1 meV.", "Each mass is that of one parabolic band with as many holes and the same conductivity or Seebeck coefficient.", "While one sign of carrier conducts, the coefficient depends on how the relaxation time changes with energy, and not on its length. The second set of values has scattering in proportion to the density of states, which in doped crystals missed measurements by more, nearly always falling short, and sometimes had the wrong sign.", "The highest power factor is sought among the dopings of 10¹⁷ to 10²¹ per cm³ that give the coefficient the carriers' own sign, and leave the Fermi level within 0.5 eV of the gap.", "Doping only moves the Fermi level in the static crystal's bands, which is crude at 10²¹ per cm³. Phonon drag and polarons are left out, and whether the crystal can be so doped or so heated isn't calculated.", "The remaining notes are on the crystal's structure and ground state.", "The gap in r²SCAN+rVV10 is typically 20 to 30% too narrow, by our tests.", "With spin–orbit coupling a gap in r²SCAN+rVV10 is usually too narrow, so it needn't be nearer the real one than the gap without."], "caution": "Some of these results are doubtful; see the notes after them.", "structure": {"cell": {"a": 14.476, "b": 4.377, "c": 7.567, "beta": 100.3}, "sites": [["Mg", "2a", 0, 0, 0], ["Mg", "2a", 0.2345, 0, 0.7426], ["Mg", "2a", 0.4795, 0, 0.4596], ["Mg", "2a", 0.7451, 0, 0.2121], ["Te", "2a", 0.4294, 0, 0.7971], ["Te", "2a", 0.6741, 0, 0.5307], ["Se", "2a", 0.1814, 0, 0.0488], ["Se", "2a", 0.9257, 0, 0.2862]], "relaxed_in": "r²SCAN+rVV10", "starting_structure": "a calculated one from the Alexandria database"}, "values": {"net_doping_per_cm3": [1e+18, 1e+19, 1e+20, 1e+21], "seebeck_coefficient_microvolt_per_K": {"300 K": [604, 407, 216, 35], "600 K": [666, 468, 270, 77], "900 K": [702, 504, 306, 115]}, "seebeck_coefficient_with_scattering_by_density_of_states_microvolt_per_K": {"300 K": [504, 312, 158, 35], "600 K": [628, 430, 240, 60], "900 K": [671, 473, 277, 83]}, "seebeck_coefficient_by_axis_microvolt_per_K": {"best conducting": {"300 K": [609, 412, 220, 36], "600 K": [667, 469, 270, 71], "900 K": [697, 499, 300, 103]}, "second": {"300 K": [558, 362, 177, 2], "600 K": [638, 440, 245, 129], "900 K": [715, 517, 325, 225]}, "third": {"300 K": [554, 359, 183, 87], "600 K": [712, 515, 328, 190], "900 K": [813, 615, 418, 188]}}, "conductivity_over_relaxation_time_1e18_per_ohm_m_s": {"300 K": [0.031, 0.31, 3.0, 22], "600 K": [0.026, 0.26, 2.5, 20], "900 K": [0.022, 0.22, 2.1, 18]}, "conductivity_over_relaxation_time_by_axis_1e18_per_ohm_m_s": {"best conducting": {"300 K": [0.084, 0.84, 8.2, 63], "600 K": [0.072, 0.71, 7.0, 54], "900 K": [0.06, 0.6, 5.9, 47]}, "second": {"300 K": [0.0077, 0.075, 0.64, 2.5], "600 K": [0.0046, 0.046, 0.43, 2.7], "900 K": [0.0037, 0.037, 0.36, 3.5]}, "third": {"300 K": [0.0023, 0.023, 0.19, 0.93], "600 K": [0.0017, 0.017, 0.17, 1.8], "900 K": [0.0022, 0.022, 0.22, 2.4]}}, "fermi_level_below_the_valence_band_top_eV": {"300 K": [-0.11, -0.05, 0.02, 0.15], "600 K": [-0.28, -0.16, -0.04, 0.15], "900 K": [-0.47, -0.29, -0.11, 0.13]}, "conductivity_mass_in_electron_masses": {"300 K": [0.9, 0.9, 0.94, 1.3], "600 K": [1.1, 1.1, 1.1, 1.4], "900 K": [1.3, 1.3, 1.3, 1.6]}, "seebeck_mass_in_electron_masses": {"300 K": [2.4, 2.4, 2.4, 1.2], "600 K": [1.9, 1.9, 1.9, 1.3], "900 K": [1.7, 1.7, 1.6, 1.4]}, "highest_power_factor_over_relaxation_time_1e10_W_per_m_K2_s": {"300 K": 15, "600 K": 22, "900 K": 28}, "doping_at_that_power_factor_per_cm3": {"300 K": 2e+20, "600 K": 3e+20, "900 K": 4e+20}, "seebeck_coefficient_at_that_power_factor_microvolt_per_K": {"300 K": 170, "600 K": 184, "900 K": 185}, "gap_of_these_bands_eV": 2.69}, "ground_state": {"method": "r²SCAN+rVV10", "program": "dft", "energy_above_hull_meV_per_atom": 26, "magnetic_order": "none"}, "notes_on_the_results": {"notes": ["The bands have a gap of 2.69 eV, against a gap of 2.80 eV without spin–orbit coupling.", "Within 0.3 eV of their top, the valence bands have maxima at Γ (one valley), at Γ (one valley, 0.21 eV lower) and at the zone-boundary point k = (1, 0, 0) (one valley, 0.28 eV lower). Here k is in the reciprocal axes of the conventional cell. Valleys with a barrier of under 15 meV between them count as one.", "The values without an axis are for grains of all orientations side by side. In so low a symmetry the axes are the conductivity's principal ones, which are found anew at each doping and temperature. It can conduct under 5% as well along the second and along the third as it does at best, so the coefficient there is of little use."]}, "run_times": {"this_property": ["r²SCAN single point, 2 runs (8 atoms): 9 s (48 k-points) and 21 s (160 k-points) on 4 vCPUs (AMD EPYC).", "r²SCAN single point with band energies, 3 runs (8 atoms, 48 k-points): from 12 s (bands at 16 k-points) to 26 s (bands at 97 k-points) on 4 vCPUs (AMD EPYC), summing to 50 s.", "r²SCAN+SOC single point with band energies, 3 runs (8 atoms, 48 k-points): from 17 s (bands at 50 k-points) to 50 s (bands at 127 k-points) on 16 vCPUs (AMD EPYC), summing to 1.9 min.", "BoltzTraP2, band interpolation and Boltzmann transport (8 atoms, 14 bands, 320 irreducible k-points): 6 s on 4 vCPUs (AMD EPYC).", "BoltzTraP2, band interpolation and search for valleys (8 atoms, 14 bands, 320 irreducible k-points): 3 s on 4 vCPUs (AMD EPYC).", "Together these used 36 vCPU-minutes."]}}